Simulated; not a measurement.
{"formula": "Ce3PtIn11", "space_group": "P4/mmm", "property": "Bader charges", "method": {"name": "r²SCAN, with Bader's analysis of the density", "program": "our DFT code", "known_error": "In our tests on over 100 crystals, our DFT code's and VASP's mean charges of an element differed by 0.01 e in the median, and by about 0.3 e at most, in perchlorates, where our DFT code's match a calculation with all the electrons."}, "notes": ["Sites are numbered by element in the order of the structure's list, and are given only where an element's atoms differ by 0.05 e or more.", "A Bader charge is not an oxidation state: in a salt it's usually smaller, and in an alloy it also counts how the atoms share the space.", "Our own script averages the atoms' charges, and gives any maximum of the density on a bond between two like atoms of a non-metal or metalloid to those atoms.", "Electrons between the atoms, as in an electride, count as an atom's unless the density has a maximum there.", "The values leave out spin–orbit coupling.", "The remaining notes are on the crystal's structure and ground state.", "r²SCAN leaves the 4f electron of trivalent Ce at the Fermi level, which can make an insulator a metal. A partly filled 4f shell has several states in r²SCAN, and a calculation can end in one that is up to 0.1 eV per atom above the lowest.", "r²SCAN can give a metal moments that are too large, or that the real one lacks, and can choose the wrong order."], "caution": "The crystal's structure or ground state is in some doubt; see the notes after the results.", "structure": {"cell": {"a": 4.719, "c": 16.9}, "sites": [["Ce", "1a", 0, 0, 0], ["Ce", "2g", 0, 0, 0.2776], ["Pt", "1b", 0, 0, 0.5], ["In", "1c", 0.5, 0.5, 0], ["In", "2h", 0.5, 0.5, 0.2784], ["In", "4i", 0, 0.5, 0.1381], ["In", "4i", 0, 0.5, 0.411]], "relaxed_in": "r²SCAN", "starting_structure": "a calculated one from the Open Quantum Materials Database"}, "values": {"mean_charges_e": {"Ce": 1.2, "Pt": -1.34, "In": -0.21}, "charges_of_unlike_sites_e": {"In1": -0.4, "In2": -0.4, "In3": -0.39, "In4": 0.12}, "mean_basin_volumes_Å3": {"Ce": 22.5, "Pt": 25.2, "In": 25.8}}, "ground_state": {"method": "r²SCAN", "program": "our DFT code", "energy_above_hull_meV_per_atom": 0, "magnetic_order": "antiferromagnetic"}, "notes_on_the_results": {"notes": ["The remaining notes are on the crystal's structure and ground state.", "A further run with spin–orbit coupling ended with markedly other moments than the ground state's, which may or may not be the coupling's doing."]}, "run_times": {"this_property": ["Our DFT code, r²SCAN single point with Bader charges (30 atoms, 128 k-points, spin-polarised): 23 min on 16 vCPUs (Intel Xeon)."]}}